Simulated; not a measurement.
{"formula": "LiRhAl2", "space_group": "Fm-3m", "property": "orbital make-up of the electronic states", "method": {"name": "r²SCAN, with Löwdin's projections of the states", "program": "our DFT code", "known_error": "In our tests on 61 crystals, our DFT code and VASP agreed within 0.05 eV on a centre and 1 point on a share nine times in ten, but another choice of orbitals often changes a share by 10 to 60% of itself, and typically moves a centre by 0.1 eV, or by 0.3 for an early metal's d and 0.7 for a metal's p."}, "notes": ["Our DFT code projects the states on free atoms' orbitals, made orthogonal by Löwdin's method, and our own script averages over energy, so counts and shares are approximate.", "A shell's centre is the mean energy of the middle 80% of its filled states, over all its element's atoms, and its marks are the means around their 10% and 90% points. Its count includes its share of the bonds, so a formally empty shell has one too.", "Energies are from the Fermi level, and states are counted down to −12 eV, or −17 for Al 3p. A shell may have gaps between its marks, so its centre is a mean and needn't be a level. Weight in a distant band can pull a mark far out, and the centre too.", "Densities of states are of both spins, and are converged to about 5%, except beside narrow peaks and in dips. Those at the Fermi level are averaged over about 0.1 eV, so beside a steep edge they take in its tail.", "The rest of the states lies in shells that aren't named, such as most elements' outer s, or in no orbital, as between the atoms. Most metals' empty p shells aren't projected on, so their neighbours' counts and shares take in part of that weight."], "values": {"filled_shells": {"Rh 4d": {"electrons_per_atom": 8.6, "centre_eV": -2.99, "lower_mark_eV": -4.8, "upper_mark_eV": -1.4}, "Al 3p": {"electrons_per_atom": 2.2, "centre_eV": -3.55, "lower_mark_eV": -7.0, "upper_mark_eV": -0.6}}, "states_at_the_fermi_level_per_eV_per_atom": 0.35, "mean_states_per_eV_per_atom_in_ranges_from_the_fermi_level": {"−1.5 to 0 eV": 0.36, "−0.3 to 0 eV": 0.37, "0 to 0.3 eV": 0.33, "0 to 1.5 eV": 0.25}, "shares_at_the_fermi_level_percent": {"Al 3p": 56, "Rh 4d": 31, "the rest": 13}, "states_at_the_fermi_level_per_eV_per_atom_of_its_element": {"Rh 4d": 0.43, "Al 3p": 0.39}}, "structure": {"cell": {"a": 5.993}, "sites": [["Li", "4a", 0, 0, 0], ["Rh", "4b", 0.5, 0.5, 0.5], ["Al", "8c", 0.25, 0.25, 0.25]], "relaxed_in": "r²SCAN", "starting_structure": "a measured one from the Crystallography Open Database"}, "ground_state": {"method": "r²SCAN", "program": "our DFT code", "energy_above_hull_meV_per_atom": 0, "magnetic_order": "none"}, "notes_on_the_results": {"notes": ["Within 1.5 eV of the Fermi level the density of states, per eV and atom and averaged over about 0.1 eV, is highest (0.41) at −0.40 eV. Within 1.5 eV of the Fermi level it is lowest (0.13) at the upper end of that range."]}, "run_times": {"this_property": ["Our DFT code, r²SCAN single point with density of states (4 atoms, 10×10×10 k-mesh, 19×19×19 k-mesh for the density of states): 4 s on 4 vCPUs (AMD EPYC)."]}}